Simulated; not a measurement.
{"formula": "PrCo12B6", "space_group": "R-3m", "property": "electric field gradients and quadrupole couplings", "method": {"name": "r²SCAN", "program": "our DFT code", "known_error": "In our tests on 74 crystals, none a known magnet or with a U, 83 quadrupole couplings lay typically 10% from the measured ones, but small ones can be far off, and in four salts with nearly degenerate d orbitals Fe's Mössbauer splittings were mostly 1.6 to 3 times too large."}, "notes": ["The gradients are for atoms at rest. Vzz is the tensor's principal value of largest size. A coupling is the size of eQVzz/h, for the isotope's tabulated quadrupole moment Q (Stone, IAEA, INDC(NDS)-0833, 2021). A site's number counts its element's sites in the structure's order.", "The gradients are those of the magnetic state, whose order, uneven filling of the orbitals or slight distortion can give a site a gradient or an asymmetry that the structure's symmetry forbids. Where it makes a site's atoms differ, the largest is given. An NQR line leaves out the hyperfine field of that order, which would split it.", "In our tests on five metals of lanthanides with 4f in the core, each relaxed in both codes, our DFT code's and VASP's gradients at atoms other than the lanthanide and Pt differed by up to a quarter, and small ones and their asymmetries by more.", "Any hyperfine field from the 4f moments of Pr is left out.", "The remaining notes are on the crystal's structure and ground state.", "Pr is calculated as trivalent, with its 4f electrons held in the core, so their moment and levels are left out. Its PAW file is pslibrary's, regenerated with an added f projector that was set by agreement with VASP.", "r²SCAN can give a metal moments that are too large, or that the real one lacks, and can choose the wrong order."], "caution": "Some of these results are doubtful; see the notes after them.", "structure": {"cell": {"a": 9.399, "c": 7.4}, "sites": [["Pr", "3a", 0, 0, 0], ["Co", "18g", 0.3663, 0, 0.5], ["Co", "18h", 0.0916, 0.9084, 0.37], ["B", "18h", 0.1475, 0.8525, 0.6233]], "relaxed_in": "r²SCAN", "starting_structure": "a calculated one from the Materials Project"}, "values": {"sites": {"Pr": {"Vzz_1e21_V_per_m2": null}, "Co1": {"Vzz_1e21_V_per_m2": 2.21, "asymmetry": 0.89, "isotope": "59Co", "quadrupole_coupling_size_MHz": 22.5, "highest_NQR_line_MHz": 4.4}, "Co2": {"Vzz_1e21_V_per_m2": -3.35, "asymmetry": 0.52, "isotope": "59Co", "quadrupole_coupling_size_MHz": 34.0, "highest_NQR_line_MHz": 7.09}, "B": {"Vzz_1e21_V_per_m2": 0.68, "asymmetry": 0.61, "Vzz_axis": "at 85° to its shortest bond (to Co)", "isotope": "11B", "quadrupole_coupling_size_MHz": 0.67, "highest_NQR_line_MHz": 0.356}}}, "ground_state": {"method": "r²SCAN", "program": "our DFT code", "energy_above_hull_meV_per_atom": 0, "magnetic_order_without_4f_moments": "ferromagnetic"}, "notes_on_the_results": {"notes": ["In 10²¹ V/m², Vzz comes out as +1.14 (asymmetry 0.00) at Pr. That isn't given as a value, since the 4f electrons are frozen as a round shell, which leaves out their own gradient.", "By Löwdin's projections, B's p orbital along the axis of Vzz holds 0.91 electrons, and the two across it 0.96 each on average. These counts move charge from anions to cations, so they compare only between sites with like neighbours, and to about 0.03 electron. In our tests an imbalance of under 0.2 electron followed the gradient poorly.", "At Co1 and Co2, a coarser mesh of k-points may change the gradient by up to a quarter, or by 0.04 × 10²¹ V/m² where it is small.", "Where the asymmetry is near 1, Vzz's sign and axis say little."]}, "run_times": {"this_property": ["Our DFT code, r²SCAN single point with electric field gradients, 2 runs (19 atoms, spin-polarised): 44 s (540 k-points) and 91 s (11×11×11 k-mesh) on 16 vCPUs (AMD EPYC).", "Our DFT code, r²SCAN single point (19 atoms, 1,024 k-points, spin-polarised): 1.7 min on 16 vCPUs (AMD EPYC).", "Together these used 63 vCPU-minutes."]}}